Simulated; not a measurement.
{"formula": "Ca4ZrPd5", "space_group": "P4/mmm", "property": "electric field gradients and quadrupole couplings", "method": {"name": "r²SCAN", "program": "our DFT code", "known_error": "In our tests on 74 crystals, 83 quadrupole couplings of various elements lay typically 10% from the measured ones, and within 25% four times in five, though small ones can be far off."}, "notes": ["The gradients are for atoms at rest. Vzz is the tensor's principal value of largest size. A coupling is the size of eQVzz/h, for the isotope's tabulated quadrupole moment Q (Stone, IAEA, INDC(NDS)-0833, 2021). A site's number counts its element's sites in the structure's order."], "caution": "Some of these results are doubtful; see the notes after them.", "values": {"sites": {"Ca1": {"Vzz_1e21_V_per_m2": -1.45, "asymmetry": 0.0, "Vzz_axis": "along c", "isotope": "43Ca", "quadrupole_coupling_size_MHz": 1.43, "highest_NQR_line_MHz": 0.306}, "Ca2": {"Vzz_1e21_V_per_m2": -1.0, "asymmetry": 0.0, "Vzz_axis": "along c", "isotope": "43Ca", "quadrupole_coupling_size_MHz": 0.985, "highest_NQR_line_MHz": 0.211}, "Zr": {"Vzz_1e21_V_per_m2": 5.49, "asymmetry": 0.0, "isotope": "91Zr", "quadrupole_coupling_size_MHz": 23.3, "highest_NQR_line_MHz": 7.0}, "Pd1": {"Vzz_1e21_V_per_m2": 3.16, "asymmetry": 0.0, "isotope": "105Pd", "quadrupole_coupling_size_MHz": 50.5, "highest_NQR_line_MHz": 15.1}, "Pd2": {"Vzz_1e21_V_per_m2": -6.05, "asymmetry": 0.0, "isotope": "105Pd", "quadrupole_coupling_size_MHz": 96.6, "highest_NQR_line_MHz": 29.0}, "Pd3": {"Vzz_1e21_V_per_m2": 3.37, "asymmetry": 0.0, "isotope": "105Pd", "quadrupole_coupling_size_MHz": 53.8, "highest_NQR_line_MHz": 16.1}}}, "structure": {"cell": {"a": 3.44, "c": 17.808}, "sites": [["Ca", "2g", 0, 0, 0.1989], ["Ca", "2g", 0, 0, 0.3994], ["Zr", "1a", 0, 0, 0], ["Pd", "1d", 0.5, 0.5, 0.5], ["Pd", "2h", 0.5, 0.5, 0.0806], ["Pd", "2h", 0.5, 0.5, 0.2989]], "relaxed_in": "r²SCAN", "starting_structure": "a calculated one from the Alexandria database"}, "ground_state": {"method": "r²SCAN", "program": "our DFT code", "energy_above_hull_meV_per_atom": 16, "magnetic_order": "none"}, "notes_on_the_results": {"notes": ["The gradient at Pd1, Pd2 and Pd3 is what is left of large parts that cancel. In our repeats of gradients over 0.3 × 10²¹ V/m² that passed our other checks, our DFT code's and VASP's sizes differed by over a quarter at 3 of 36 sites of Pd and 12 of 55 of Pt.", "At Zr, Pd1, Pd2 and Pd3, a coarser mesh of k-points may change the gradient by up to a quarter, or by 0.04 × 10²¹ V/m² where it is small."]}, "run_times": {"this_property": ["Our DFT code, r²SCAN single point with electric field gradients, 2 runs (10 atoms): 11 s (900 k-points) and 17 s (1,944 k-points) on 16 vCPUs (AMD EPYC)."]}}